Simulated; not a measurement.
{"formula": "PbHgNpBr6", "space_group": "P-31c", "property": "relaxed structure and formation energy", "method": {"name": "r²SCAN+rVV10", "program": "dft", "known_error": "On compounds of Pa to Cm in our tests, with or without rVV10, it missed over 50 measured formation enthalpies by 0.07 to 0.08 eV per atom and 147 volumes by 2.2% on average."}, "notes": ["The values with spin–orbit coupling rest on a further run, with no atom moved and the spins started along c. All the others leave it out. With Pa to Cm we haven't tested the coupling's effect on the formation energy against measurement, and it can differ much between functionals and between programs.", "The hull is built from a list of measured and predicted phases of these elements, in the same method. Most of those were relaxed by a learned potential and then loosely by DFT, which in a few left the potential's cell as it was.", "In our tests the cohesive energies of Th to Cm missed by up to 1 eV per atom.", "Without spin–orbit coupling, which lowers free atoms of Tl, Pb, Bi and Po, the cohesive energy is too high.", "Our list of phases has no other structure of this formula, so none was compared.", "A partly filled 5f shell has several states in r²SCAN, and a calculation can end in one that is up to 0.1 eV per atom above the lowest, with another gap and another ranking of the magnetic orders.", "The moments on neptunium are the spins alone, without the orbital moment, which opposes the spin and is usually as large or larger. The real moments on neptunium, and their order, may be quite different, or they may vanish.", "Neptunium has no stable isotope, so this crystal is radioactive.", "r²SCAN+rVV10 can choose the wrong magnetic order, or give one to a crystal that really has none."], "caution": "Some of these results are doubtful; see the notes after them.", "values": {"formation_energy_eV_per_atom": -1.175, "energy_above_hull_meV_per_atom": 154, "cohesive_energy_eV_per_atom": 3.14, "band_gap_eV": 0.54, "gap_is_direct": false, "least_direct_gap_eV": 0.58, "density_g_per_cm3": 5.31, "volume_Å3_per_atom": 39.03, "magnetic_order": "antiferromagnetic", "kind_of_order_is_decided_in_this_method": false, "net_moment_μB_per_formula_unit": 0.0, "formation_energy_with_spin_orbit_eV_per_atom": -1.129, "band_gap_with_spin_orbit_eV": 0.53, "dimensions_of_bonding": 3, "is_polar": false, "nearest_neighbours_Å": {"Np–Br": 2.78, "Pb–Br": 3.02, "Hg–Br": 3.4}, "neighbours": {"Pb": "6 Br at 3.02 Å [PbBr₆ octahedron, angles 78 to 96°]", "Hg": "6 Br at 3.40 Å [HgBr₆ octahedron]", "Np": "6 Br at 2.78 Å [NpBr₆ octahedron, angles 86 to 96°]", "Br": "1 Np at 2.78 Å, 1 Pb at 3.02 Å and 1 Hg at 3.40 Å"}, "lowest_mixture_of_other_formulas": [{"formula": "NpBr3", "space_group": "P6_3/m", "share_of_atoms": 0.444, "formation_energy_eV_per_atom": -1.952, "structure_is_from": "the Materials Project"}, {"formula": "PbBr2", "space_group": "Pnma", "share_of_atoms": 0.333, "formation_energy_eV_per_atom": -1.055, "structure_is_from": "the Materials Project"}, {"formula": "HgBr", "space_group": "I4/mmm", "share_of_atoms": 0.222, "formation_energy_eV_per_atom": -0.492, "structure_is_from": "the Materials Project"}], "energy_above_that_mixture_meV_per_atom": 154}, "structure": {"cell": {"a": 7.612, "c": 14.004}, "sites": [["Pb", "2c", "1/3", "2/3", 0.25], ["Hg", "2b", 0, 0, 0], ["Np", "2d", "2/3", "1/3", 0.25], ["Br", "12i", 0.0243, 0.3849, 0.6339]], "relaxed_in": "r²SCAN+rVV10", "before_relaxation": {"source": "a calculated one from the Alexandria database", "space_group": "P-31c", "cell": {"a": 7.607, "c": 17.137}, "sites": [["Pb", "2c", "1/3", "2/3", 0.25], ["Hg", "2b", 0, 0, 0], ["Np", "2d", "2/3", "1/3", 0.25], ["Br", "12i", 0.0267, 0.3765, 0.6557]]}}, "notes_on_the_results": {"notes": ["DFT reaches this structure both by itself and after a learned potential has taken the relaxation's first steps. No distortion of lower symmetry was looked for, except any that an order of spins or orbitals brings, so the crystal may be unstable against one.", "The crystal's relaxation moved far from the starting structure.", "Through its 6 Br, Pb shares edges with 3 Np, and corners with 6 Hg. Through its 6 Br, Hg shares corners with 6 Pb and 6 Np. Through its 6 Br, Np shares edges with 3 Pb, and corners with 6 Hg.", "The crystal's strongest bonds, judged by their lengths, formed layers before its relaxation, and now form a three-dimensional network. A bond that joins them, Hg–Br, has shortened from 3.84 to 3.40 Å.", "The formation energy is relative to fcc Pb, solid Hg, α-Np and solid Br₂.", "The magnetic order is undecided, since the lowest states are too close to rank with confidence. The spins lie 7.6 Å or more apart and hardly couple, so they would be paramagnetic at all but the lowest temperatures.", "The gap depends on the order: in r²SCAN+rVV10 and on the same k-points, another state, with a net moment of 3.0 μB per formula unit, has a gap that is 0.06 eV narrower.", "The band gap is indirect, from A to L. The least direct gap lies at A. r²SCAN puts the filled 5f levels of neptunium too high and the empty ones too low, so the real gap may be much wider than r²SCAN's, as it was by 1.5 to 2 eV in our tests of three dioxides.", "Spin–orbit coupling changes the gap by at most a third, and on average narrows the direct gaps by under a third of the least one, so the bands are taken not to be inverted by it."]}, "run_times": {"relaxation_and_ground_state": ["The learned potential PET-OMat, first guess at the structure, which DFT may not use (18 atoms): 8 s on 4 vCPUs (AMD EPYC).", "r²SCAN+rVV10 single point, 2 runs (18 atoms, 12 k-points, spin-polarised): 2.7 to 2.9 min each on 4 vCPUs (Intel Xeon).", "r²SCAN+rVV10 single point, 14 runs (spin-polarised): from 20 s (18 atoms, 32 k-points, light settings) to 2.9 min (18 atoms, 96 k-points) on 16 vCPUs, summing to 17 min.", "r²SCAN+rVV10 relaxation, 8 runs (18 atoms, spin-polarised): from 48 s (12 k-points, 4 steps) to 10 min (32 k-points, 16 steps) on 16 vCPUs, summing to 23 min.", "r²SCAN+rVV10 single point with band energies, 3 runs (18 atoms, spin-polarised): from 86 s (32 k-points, bands at 11 k-points) to 2.3 min (75 k-points, bands at 22 k-points) on 16 vCPUs (Intel Xeon), summing to 6.0 min.", "r²SCAN+rVV10+SOC single point with band energies, 2 runs (18 atoms, 32 k-points): 3.6 min (bands at 11 k-points) and 38 min (with a search for the band edges over many further k-points) on 16 vCPUs.", "Together these used 24 vCPU-hours."]}}